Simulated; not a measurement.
{"formula": "Ba3Cu2PuO9", "space_group": "C2/m", "property": "magnetic ground state among collinear orders", "method": {"name": "r²SCAN", "program": "dft", "known_error": "On compounds of Ce, Yb and the actinides in our tests, it told rightly whether a magnet has a net moment or is an antiferromagnet in 29 of 41, and gave moments to 30 of 43 that have no magnetic order."}, "notes": ["The moments are spins alone, and a site's is that within a sphere whose radius is about 0.4 of its atom's shortest bond.", "A label such as O1 counts that element's sites, in the structure's order.", "The values with spin–orbit coupling rest on a further run, with no atom moved and the spins started along c. All the others leave it out. A small change in an actinide's spin doesn't show that the coupling matters little.", "A partly filled 5f shell has several states in r²SCAN, and a calculation can end in one that is up to 0.1 eV per atom above the lowest, with another gap and another ranking of the magnetic orders. An order of the 5f electrons can distort a crystal far more here than it really does: in our tests it strained a cubic one by 3.5%.", "The moments on plutonium are the spins alone, without the orbital moment, which opposes the spin and is usually as large or larger. The real moments on plutonium, and their order, may be quite different, or they may vanish.", "r²SCAN puts the filled 5f levels of plutonium too high and the empty ones too low, so the real gap may be much wider than r²SCAN's, as it was by 1.5 to 2 eV in our tests of three dioxides."], "caution": "Some of these results are doubtful; see the notes after them.", "structure": {"cell": {"a": 10.2, "b": 5.643, "c": 7.218, "beta": 93.51}, "sites": [["Ba", "2a", 0, 0, 0], ["Ba", "4i", 0.3312, 0, 0.6963], ["Cu", "4i", 0.3381, 0, 0.147], ["Pu", "2c", 0, 0, 0.5], ["O", "2b", 0, 0.5, 0], ["O", "4e", 0.25, 0.25, 0], ["O", "4i", 0.1543, 0, 0.352], ["O", "8j", 0.0838, 0.2523, 0.6696]], "relaxed_in": "r²SCAN", "starting_structure": "a calculated one from the Alexandria database"}, "values": {"magnetic_order": "antiferromagnetic", "kind_of_order_is_decided_in_this_method": false, "net_moment_μB_per_formula_unit": 0.0, "site_moments_μB": {"Cu": [0.59, -0.59], "Pu": [1.3, -1.3], "O1": [0.23, -0.23], "O3": [0.06, -0.06]}, "with_spin_orbit": {"sizes_of_spin_moments_μB": {"Cu": 0.58, "Pu": 1.2, "O": {"from": 0.0, "to": 0.22}}}, "without_it_on_the_same_k_points": {"sizes_of_spin_moments_μB": {"Cu": 0.59, "Pu": 1.3, "O": {"from": 0.0, "to": 0.23}}}, "list_of_orders": [{"order": "the ground state's order (spins opposed in 2/3 of the Cu–Cu pairs at 3.93 Å, 1/3 of the Cu–Pu pairs at 4.17 Å and 2/3 of the Pu–Pu pairs at 5.75 Å)", "energy_meV_per_magnetic_atom": -16.1}, {"order": "spins opposed in all of the Cu–Cu pairs at 3.93 Å, none of the Cu–Pu pairs at 4.17 Å and none of the Pu–Pu pairs at 5.75 Å (0.3 μB on Cu)", "energy_meV_per_magnetic_atom": -4.5}, {"order": "spins opposed in 2/3 of the Pu–Pu pairs at 5.75 Å (0.1 μB on Cu)", "energy_meV_per_magnetic_atom": -2.0}, {"order": "parallel spins (no moment on Cu)", "energy_meV_per_magnetic_atom": 0}]}, "ground_state": {"method": "r²SCAN", "program": "dft", "energy_above_hull_meV_per_atom": 35}, "notes_on_the_results": {"notes": ["By their coarse meshes of k-points, the list's energies can be several meV off.", "The crystal's relaxation began in space group P-3m1 with 15 atoms in the primitive cell, and didn't keep that symmetry.", "The magnetic order is undecided, since the states that were compared may fill their orbitals differently. The values are for the one that ends lowest. Spins are opposed in all of the Cu–Cu pairs at 3.90 Å and in none at 4.03 Å. The spins form (100) layers 1.8 Å apart, three up and three down. The pairs that O bridges at over 140° are Cu–O–Cu at 3.90 Å (180°) and 4.03 Å (180°), 2/3 opposed; and Cu–O–Pu at 4.08 Å (177°) and 4.41 Å (176°), 1/3 opposed.", "This is the lowest state found from 17 collinear starts. The list's distances and energies, per Cu or Pu atom, are from rougher runs with fewer k-points, on the structure relaxed from parallel spins. With the two compared states relaxed and with the full k-points, this state lies 49 meV per Cu or Pu atom below parallel spins. The list leaves out further states, from +0.1 up. In the list, the states at −4.5, −2.0 and 0 are metals.", "This order ends lower than in the list, after a relaxation that strains the crystal by up to 4.6% and shifts atoms by up to 0.14 Å.", "The starting structure's symmetry leaves electrons in a partly filled degenerate level, which this order's lower symmetry splits. Parallel spins weren't found with it split alike, so the difference between the two isn't a coupling of spins alone."]}}